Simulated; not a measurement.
{"formula": "Er2Cr2C3", "space_group": "C2/m", "property": "altermagnetism and spin splitting", "method": {"name": "r²SCAN", "program": "our DFT code", "known_error": "Its classing of a given order agreed with a second analysis for all 137 antiferromagnets in our tests, so it is as sure as the calculated order and structure."}, "notes": ["In the calculated order, spins are opposed in all of the Cr–Cr pairs at 2.62 Å and in none at 3.35 Å. The real crystal's pattern can be another.", "The class leaves out the moments of the 4f electrons that are held in the core, and so holds only while those have no order of their own.", "The remaining notes are on the crystal's structure and ground state.", "Er is calculated as trivalent, with its 4f electrons held in the core, so their moment and levels are left out. Its PAW file is pslibrary's, regenerated with an added f projector that was set by agreement with VASP.", "r²SCAN can give a metal moments that are too large, or that the real one lacks, and can choose the wrong order."], "values": {"is_altermagnet_without_4f_moments": false, "largest_spin_moment_within_a_sphere_without_4f_moments_μB": 0.75}, "structure": {"cell": {"a": 10.386, "b": 3.353, "c": 5.48, "beta": 106.03}, "sites": [["Er", "4i", 0.393, 0, 0.6834], ["Cr", "4i", 0.1555, 0, 0.8871], ["C", "2a", 0, 0, 0], ["C", "4i", 0.2845, 0, 0.232]], "relaxed_in": "r²SCAN", "starting_structure": "a calculated one from the Materials Project"}, "ground_state": {"method": "r²SCAN", "program": "our DFT code", "energy_above_hull_meV_per_atom": 0, "magnetic_order_without_4f_moments": "antiferromagnetic"}, "notes_on_the_results": {"notes": ["It isn't an altermagnet, since a translation takes one spin's atoms to the other's, which makes the two spins' bands the same at every k-point. None of the orders that were searched is one."]}}